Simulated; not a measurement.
{"material": "Ti₂N on Ge(111)", "family": "metallic compounds on silicon and germanium", "design": {"semiconductor": "Ge", "face": "(111)", "contact": "Ti2N"}, "name": "Ti₂N on Ge(111)", "semiconductor": "Ge", "semiconductor_face": "(111)", "contact": "Ti2N", "contact_structure": "relaxed from COD 1100031", "contact_space_group": "P4_2/mnm", "spin": "none, so any magnetic order is left out", "terminating_element": null, "segregated_element": null, "method": "Periodic cells of alternating semiconductor and contact, each with two interfaces and its own orientation of the contact, which takes the strain. The learned potential PET-MAD chose each cell's endings and arrangement. Our DFT code then relaxed all but the semiconductor's middle in r²SCAN (PAW, 480 eV). A barrier joins r²SCAN's Fermi level to the bulk's HSE06 band edges through the electrostatic potential in that middle, with spin–orbit coupling in the valence edge. It and the interface energy are means of the cell's two interfaces. The interface energy is against the bulk semiconductor and the strained contact, whose strain energy is the learned potential's, at the chemical potentials given, which are in the middle of any range that is left free, and against the pure element for any added atoms. That with no reservoir has each cell at the potentials that favour it least, of those that the two crystals allow. A relaxation has settled once its forces are under 0.12 eV/Å and the next step promises under 0.03 eV, or once they are under 0.35 eV/Å and two steps have gained under 0.03 eV.", "check_against_measurements": {"summary": "This method failed its comparison with measurements on such contacts. Against published barriers of 12 compound contacts on Si and Ge, half of them sputtered nitrides and most with one reading, it was 0.30 eV off (root mean square). The difference between two contacts was 0.36 eV off, which is worse than the 0.26 eV of predicting none, and had the right sign in only 7 of 18 pairs that differ by 0.2 eV or more. Three of the nitrides, including the worst miss, had an amorphous layer at the interface, which the calculation lacks, but it fails without them too. SiGe and interface energies are unchecked. So these values are this method's, and aren't known to be a real contact's.", "properties": {}}, "known_limit": "In the comparison with measurements, six of the seven contacts on Ge whose electron barriers were calculated under 0.35 eV measure 0.49 to 0.60 eV. So a low calculated electron barrier on Ge, or a high one for holes, is probably not a real contact's.", "notes": ["with one cell, the barrier is that of the arrangement found, and another search could give a different one", "every interface is clean and at 0 K; the search lets the outer 3 to 4 Å of each crystal mix, which for a reactive metal can take up most or all of the contact, as that may be only 11 Å thick", "the search is short and can miss the lowest arrangement, and the barriers have no image lowering or band bending", "the k-mesh is shifted to leave out the zone's centre, so states at a band's very edge aren't sampled; a negative barrier means that the Fermi level lies in the band, and its size is rough", "VASP supplied the band edges' small steps from the k-mesh to the true extrema, and the spin–orbit shift"], "electron_barrier_eV": 0.52, "hole_barrier_eV": 0.14, "hse06_band_gap_eV": 0.65, "interface_energy_J_per_m2": 0.44, "interface_energy_with_no_reservoir_J_per_m2": 0.86, "values_are": "means over the cells", "cells_without_a_result": 0, "barrier_standard_error_eV": 0.14, "barrier_standard_error_is": "from the 0.14 eV by which such a contact's cells usually scatter", "chemical_potentials_against_the_elements_eV": {"Ge": 0.0, "Ti": -1.1, "N": -2.2}, "cells": [{"contact_face": "(110)", "contact_strains_percent": [-0.4, -0.4], "area_angstrom2": 83.7, "formula": "Ge86N26Ti56", "electron_barrier_eV": 0.52, "hole_barrier_eV": 0.14, "interface_energy_J_per_m2": 0.44, "k_mesh": [4, 2, 1], "largest_force_eV_per_angstrom": 0.092, "relaxation_settled": true, "thickest_mixed_layer_angstrom": 0.0, "contact_atoms": 82, "contact_atoms_over_3.6_angstrom_from_the_semiconductors": 36, "structure_from_the_learned_potential": {"lattice_angstrom": [[0.0, 6.951, 0.0], [-12.04, 0.0, 0.0], [-0.011, 3.513, 34.849]], "species": ["Ti", "Ti", "N", "N", "Ti", "Ti", "Ti", "Ti", "N", "N", "N", "N", "Ti", "Ti", "N", "N", "Ti", "Ti", "Ti", "Ti", "N", "N", "Ti", "Ti", "Ti", "Ti", "Ge", "Ge", "Ge", "Ge", "Ge", "Ge", "Ge", "Ge", "Ge", "Ge", "Ge", "Ge", "Ge", "Ge", "Ge", "Ge", "Ge", "Ge", "Ge", "Ge", "Ge", "Ge", "Ge", "Ge", "Ge", "Ge", "Ge", "Ge", "Ge", "Ge", "Ge", "Ge", "Ge", "Ge", "Ge", "Ge", "Ge", "Ge", "Ge", "Ge", "Ge", "Ge", "Ge", "Ge", "Ge", "Ge", "Ge", "Ge", "Ge", "Ge", "Ge", "Ge", "Ge", "Ge", "Ge", "Ge", "Ge", "Ge", "Ge", "Ge", "Ge", "Ge", "Ge", "Ge", "Ge", "Ge", "Ge", "Ge", "Ge", "Ge", "Ge", "Ge", "Ge", "Ge", "Ge", "Ge", "Ge", "Ge", "Ge", "Ge", "Ge", "Ge", "Ge", "Ge", "Ge", "Ge", "Ti", "Ti", "Ti", "Ti", "Ti", "Ti", "Ti", "Ti", "N", "N", "N", "Ti", "N", "Ti", "Ti", "Ti", "Ti", "Ti", "N", "Ti", "N", "N", "Ti", "N", "Ti", "Ti", "Ti", "Ti", "Ti", "Ti", "Ti", "Ti", "N", "N", "N", "N", "N", "N", "N", "N", "Ti", "Ti", "Ti", "Ti", "Ti", "Ti", "Ti", "Ti", "Ti", "Ti", "Ti", "Ti", "Ti", "Ti", "Ti", "Ti"], "cartesian_positions_angstrom": [[-2.003, 0.275, -13.917], [-8.023, 3.142, -13.913], [-2.002, 5.138, -13.832], [-8.023, 5.229, -13.827], [-5.054, 0.288, -13.774], [-10.99, 0.286, -13.772], [-11.074, 3.126, -13.775], [-4.97, 3.128, -13.772], [-0.498, 1.68, -13.751], [-3.506, 1.682, -13.75], [-6.518, 1.737, -13.749], [-9.527, 1.735, -13.748], [-2.001, 3.112, -13.738], [-8.021, 0.305, -13.736], [-11.032, 5.181, -13.737], [-5.014, 5.183, -13.736], [-0.568, 5.403, -12.313], [-3.442, 5.402, -12.311], [-6.586, 4.967, -12.304], [-9.464, 4.968, -12.305], [-2.002, 6.883, -11.828], [-8.024, 3.489, -11.826], [-6.604, 2.09, -11.72], [-0.584, 1.331, -11.716], [-3.419, 1.332, -11.716], [-9.443, 2.092, -11.717], [-10.709, 6.824, -10.992], [-5.334, 6.829, -10.996], [-11.362, 3.543, -11.001], [-4.684, 3.54, -10.997], [-1.999, 3.507, -10.926], [-8.022, 6.871, -10.912], [-10.04, 3.441, -8.752], [-5.998, 3.442, -8.75], [-4.058, 0.01, -8.746], [-11.982, 6.962, -8.747], [-2.0, 3.512, -8.481], [-8.021, 0.007, -8.461], [-1.999, 1.134, -7.843], [-8.019, 4.598, -7.832], [-11.986, 4.658, -7.789], [-4.054, 4.657, -7.789], [-5.978, 1.175, -7.759], [-10.064, 1.175, -7.759], [-6.02, 1.158, -5.325], [-8.027, 4.634, -5.325], [-2.007, 1.158, -5.325], [-4.013, 4.634, -5.325], [-10.033, 1.158, -5.325], [0.0, 4.634, -5.325], [-4.013, 2.317, -4.506], [-6.02, 5.793, -4.506], [0.0, 2.317, -4.506], [-2.007, 5.793, -4.506], [-8.027, 2.317, -4.506], [-10.033, 5.793, -4.506], [-4.013, 2.317, -2.048], [-6.02, 5.793, -2.048], [0.0, 2.317, -2.048], [-2.007, 5.793, -2.048], [-8.027, 2.317, -2.048], [-10.033, 5.793, -2.048], [-2.007, 3.476, -1.229], [-4.013, 6.951, -1.229], [-10.033, 3.476, -1.229], [0.0, 6.951, -1.229], [-6.02, 3.476, -1.229], [-8.027, 6.951, -1.229], [-2.007, 3.476, 1.229], [-4.013, 6.951, 1.229], [-10.033, 3.476, 1.229], [0.0, 6.951, 1.229], [-6.02, 3.476, 1.229], [-8.027, 6.951, 1.229], [0.0, 4.634, 2.048], [-2.007, 1.158, 2.048], [-8.027, 4.634, 2.048], [-10.033, 1.158, 2.048], [-4.013, 4.634, 2.048], [-6.02, 1.158, 2.048], [0.0, 4.634, 4.506], [-2.007, 1.158, 4.506], [-8.027, 4.634, 4.506], [-10.033, 1.158, 4.506], [-4.013, 4.634, 4.506], [-6.02, 1.158, 4.506], [-10.033, 5.793, 5.325], [0.0, 2.317, 5.325], [-6.02, 5.793, 5.325], [-8.027, 2.317, 5.325], [-2.007, 5.793, 5.325], [-4.013, 2.317, 5.325], [-4.014, 2.323, 7.756], [-12.05, 2.322, 7.759], [-6.032, 5.79, 7.772], [-10.039, 5.79, 7.774], [-8.035, 2.36, 7.851], [-2.013, 5.836, 7.862], [-8.036, 0.016, 8.59], [-2.013, 3.469, 8.595], [-4.104, 0.042, 8.674], [-11.966, 0.042, 8.685], [-5.954, 3.489, 8.687], [-10.115, 3.491, 8.698], [-8.042, 0.148, 11.041], [-2.006, 3.34, 11.046], [-4.952, 0.135, 11.076], [-11.085, 0.135, 11.081], [-5.086, 3.354, 11.094], [-11.012, 3.355, 11.106], [-8.013, 3.379, 11.332], [-2.037, 0.108, 11.325], [-9.541, 5.246, 12.056], [-0.509, 5.197, 12.061], [-6.522, 5.274, 12.064], [-3.527, 5.167, 12.069], [-9.536, 1.722, 12.614], [-6.532, 1.703, 12.617], [-0.516, 1.758, 12.619], [-3.519, 1.776, 12.622], [-11.044, 1.738, 14.05], [-5.026, 1.739, 14.053], [-8.035, 1.716, 14.069], [-11.042, 3.799, 14.079], [-2.015, 1.764, 14.074], [-11.045, 6.634, 14.086], [-8.034, 6.625, 14.097], [-8.034, 3.791, 14.096], [-5.028, 3.8, 14.088], [-2.014, 3.808, 14.1], [-9.54, 5.213, 14.098], [-5.022, 6.635, 14.097], [-0.509, 5.221, 14.101], [-6.53, 5.214, 14.103], [-2.015, 6.643, 14.105], [-3.521, 5.221, 14.106], [-3.524, 1.75, 15.495], [-6.527, 1.741, 15.493], [-9.543, 1.74, 15.491], [-0.504, 1.75, 15.493], [-3.523, 5.215, 16.163], [-6.528, 5.22, 16.161], [-9.542, 5.22, 16.159], [-0.506, 5.215, 16.16], [-2.013, 5.224, 17.581], [-5.025, 5.216, 17.586], [-8.035, 5.21, 17.581], [-11.043, 5.216, 17.584], [-3.516, 1.743, 17.569], [-6.532, 1.743, 17.569], [-9.536, 1.743, 17.568], [-0.512, 1.743, 17.568], [-2.013, 0.335, 17.564], [-5.027, 0.332, 17.578], [-8.033, 0.329, 17.589], [-11.04, 0.332, 17.577], [-2.013, 3.155, 17.59], [-5.021, 3.151, 17.579], [-8.034, 3.149, 17.565], [-11.046, 3.151, 17.578], [-3.518, 5.237, 19.008], [-6.531, 5.206, 19.01], [-9.538, 5.206, 19.01], [-0.51, 5.236, 19.008], [-3.539, 1.716, 19.64], [-6.509, 1.774, 19.642], [-9.558, 1.774, 19.641], [-0.488, 1.716, 19.64]]}, "structure_relaxed_in_r2scan": {"lattice_angstrom": [[0.0, 6.951, 0.0], [-12.04, 0.0, 0.0], [-0.01, 3.505, 34.853]], "species": ["Ti", "Ti", "N", "N", "Ti", "Ti", "Ti", "Ti", "N", "N", "N", "N", "Ti", "Ti", "N", "N", "Ti", "Ti", "Ti", "Ti", "N", "N", "Ti", "Ti", "Ti", "Ti", "Ge", "Ge", "Ge", "Ge", "Ge", "Ge", "Ge", "Ge", "Ge", "Ge", "Ge", "Ge", "Ge", "Ge", "Ge", "Ge", "Ge", "Ge", "Ge", "Ge", "Ge", "Ge", "Ge", "Ge", "Ge", "Ge", "Ge", "Ge", "Ge", "Ge", "Ge", "Ge", "Ge", "Ge", "Ge", "Ge", "Ge", "Ge", "Ge", "Ge", "Ge", "Ge", "Ge", "Ge", "Ge", "Ge", "Ge", "Ge", "Ge", "Ge", "Ge", "Ge", "Ge", "Ge", "Ge", "Ge", "Ge", "Ge", "Ge", "Ge", "Ge", "Ge", "Ge", "Ge", "Ge", "Ge", "Ge", "Ge", "Ge", "Ge", "Ge", "Ge", "Ge", "Ge", "Ge", "Ge", "Ge", "Ge", "Ge", "Ge", "Ge", "Ge", "Ge", "Ge", "Ge", "Ge", "Ti", "Ti", "Ti", "Ti", "Ti", "Ti", "Ti", "Ti", "N", "N", "N", "Ti", "N", "Ti", "Ti", "Ti", "Ti", "Ti", "N", "Ti", "N", "N", "Ti", "N", "Ti", "Ti", "Ti", "Ti", "Ti", "Ti", "Ti", "Ti", "N", "N", "N", "N", "N", "N", "N", "N", "Ti", "Ti", "Ti", "Ti", "Ti", "Ti", "Ti", "Ti", "Ti", "Ti", "Ti", "Ti", "Ti", "Ti", "Ti", "Ti"], "cartesian_positions_angstrom": [[-2.002, 0.297, -13.912], [-8.022, 3.13, -13.91], [-2.002, 5.165, -13.832], [-8.022, 5.212, -13.83], [-5.074, 0.29, -13.781], [-10.97, 0.29, -13.781], [-11.095, 3.135, -13.78], [-4.949, 3.135, -13.779], [-0.495, 1.674, -13.736], [-3.51, 1.674, -13.736], [-6.515, 1.752, -13.735], [-9.53, 1.752, -13.735], [-2.002, 3.141, -13.712], [-8.023, 0.283, -13.708], [-11.031, 5.187, -13.745], [-5.013, 5.187, -13.744], [-0.566, 5.385, -12.306], [-3.439, 5.385, -12.306], [-6.585, 4.992, -12.296], [-9.46, 4.993, -12.297], [-2.002, 6.903, -11.852], [-8.022, 3.478, -11.852], [-6.619, 2.068, -11.731], [-0.6, 1.369, -11.728], [-3.405, 1.369, -11.728], [-9.426, 2.068, -11.732], [-10.732, 6.844, -10.989], [-5.313, 6.844, -10.989], [-11.339, 3.528, -10.985], [-4.704, 3.528, -10.985], [-2.002, 3.512, -10.898], [-8.022, 6.89, -10.896], [-10.046, 3.437, -8.73], [-6.001, 3.437, -8.731], [-4.054, 0.0, -8.724], [-11.992, 6.951, -8.724], [-2.003, 3.527, -8.465], [-8.023, -0.016, -8.454], [-2.003, 1.15, -7.842], [-8.024, 4.582, -7.827], [-11.991, 4.65, -7.784], [-4.056, 4.65, -7.784], [-5.991, 1.159, -7.765], [-10.056, 1.159, -7.765], [-6.02, 1.158, -5.325], [-8.027, 4.634, -5.325], [-2.007, 1.158, -5.325], [-4.013, 4.634, -5.325], [-10.033, 1.158, -5.325], [0.0, 4.634, -5.325], [-4.013, 2.317, -4.506], [-6.02, 5.793, -4.506], [0.0, 2.317, -4.506], [-2.007, 5.793, -4.506], [-8.027, 2.317, -4.506], [-10.033, 5.793, -4.506], [-4.013, 2.317, -2.048], [-6.02, 5.793, -2.048], [0.0, 2.317, -2.048], [-2.007, 5.793, -2.048], [-8.027, 2.317, -2.048], [-10.033, 5.793, -2.048], [-2.007, 3.476, -1.229], [-4.013, 6.951, -1.229], [-10.033, 3.476, -1.229], [0.0, 6.951, -1.229], [-6.02, 3.476, -1.229], [-8.027, 6.951, -1.229], [-2.007, 3.476, 1.229], [-4.013, 6.951, 1.229], [-10.033, 3.476, 1.229], [0.0, 6.951, 1.229], [-6.02, 3.476, 1.229], [-8.027, 6.951, 1.229], [0.0, 4.634, 2.048], [-2.007, 1.158, 2.048], [-8.027, 4.634, 2.048], [-10.033, 1.158, 2.048], [-4.013, 4.634, 2.048], [-6.02, 1.158, 2.048], [0.0, 4.634, 4.506], [-2.007, 1.158, 4.506], [-8.027, 4.634, 4.506], [-10.033, 1.158, 4.506], [-4.013, 4.634, 4.506], [-6.02, 1.158, 4.506], [-10.033, 5.793, 5.325], [0.0, 2.317, 5.325], [-6.02, 5.793, 5.325], [-8.027, 2.317, 5.325], [-2.007, 5.793, 5.325], [-4.013, 2.317, 5.325], [-4.013, 2.315, 7.742], [-12.042, 2.315, 7.747], [-6.032, 5.792, 7.772], [-10.029, 5.793, 7.773], [-8.031, 2.357, 7.828], [-2.007, 5.82, 7.879], [-8.03, 0.028, 8.549], [-2.009, 3.437, 8.548], [-4.102, 0.032, 8.645], [-11.954, 0.033, 8.66], [-5.954, 3.478, 8.64], [-10.104, 3.484, 8.659], [-8.05, 0.155, 10.99], [-1.994, 3.314, 10.988], [-4.916, 0.161, 11.044], [-11.094, 0.158, 11.051], [-5.118, 3.334, 11.056], [-10.997, 3.336, 11.069], [-8.001, 3.375, 11.385], [-2.042, 0.117, 11.405], [-9.535, 5.275, 12.066], [-0.51, 5.163, 12.06], [-6.518, 5.321, 12.073], [-3.523, 5.117, 12.066], [-9.538, 1.694, 12.633], [-6.521, 1.666, 12.636], [-0.508, 1.793, 12.647], [-3.521, 1.823, 12.65], [-11.04, 1.744, 14.092], [-5.024, 1.744, 14.094], [-8.031, 1.719, 14.097], [-11.053, 3.798, 14.109], [-2.013, 1.77, 14.104], [-11.033, 6.64, 14.11], [-8.033, 6.632, 14.118], [-8.029, 3.799, 14.113], [-5.014, 3.799, 14.123], [-2.011, 3.81, 14.124], [-9.539, 5.203, 14.104], [-5.028, 6.64, 14.123], [-0.505, 5.235, 14.101], [-6.524, 5.205, 14.108], [-2.014, 6.639, 14.12], [-3.52, 5.233, 14.105], [-3.516, 1.753, 15.514], [-6.53, 1.736, 15.513], [-9.535, 1.735, 15.51], [-0.508, 1.753, 15.512], [-3.519, 5.217, 16.158], [-6.526, 5.218, 16.157], [-9.539, 5.218, 16.153], [-0.504, 5.217, 16.154], [-2.011, 5.226, 17.595], [-5.022, 5.219, 17.595], [-8.033, 5.21, 17.595], [-11.042, 5.218, 17.592], [-3.516, 1.742, 17.586], [-6.528, 1.744, 17.585], [-9.536, 1.742, 17.583], [-0.507, 1.742, 17.584], [-2.011, 0.334, 17.573], [-5.028, 0.328, 17.578], [-8.032, 0.325, 17.59], [-11.037, 0.328, 17.577], [-2.012, 3.159, 17.592], [-5.017, 3.157, 17.58], [-8.033, 3.151, 17.574], [-11.046, 3.157, 17.578], [-3.52, 5.239, 19.029], [-6.524, 5.198, 19.029], [-9.541, 5.198, 19.028], [-0.504, 5.239, 19.028], [-3.535, 1.723, 19.66], [-6.509, 1.761, 19.66], [-9.555, 1.761, 19.659], [-0.488, 1.724, 19.659]]}}], "notes_on_the_results": {"notes": ["the search could add or remove atoms at the chemical potentials given, as if from a reservoir, and the interface energy includes what that gained; had the two crystals been their only source, with pure elements left over, the same cells would give 0.86 J/m², or less if those elements reacted in turn"]}, "run_times": ["structure search with the learned potential PET-MAD, 3 runs (156 to 206 atoms): 570 to 1,111 s each on 16 vCPUs (AMD EPYC).", "r²SCAN relaxation in our DFT code (168 atoms): 153 s on 16 vCPUs (AMD EPYC).", "r²SCAN single point in our DFT code (168 atoms): 1,028 s on 16 vCPUs (Intel Xeon)."]}